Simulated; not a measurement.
{"formula": "BaNiRh2", "space_group": "R3m", "property": "electric field gradients and quadrupole couplings", "method": {"name": "r²SCAN", "program": "our DFT code", "known_error": "In our tests on 74 crystals, none a known magnet or with a U, 83 quadrupole couplings lay typically 10% from the measured ones, but small ones can be far off, and in four salts with nearly degenerate d orbitals Fe's Mössbauer splittings were mostly 1.6 to 3 times too large."}, "notes": ["The gradients are for atoms at rest. Vzz is the tensor's principal value of largest size. A coupling is the size of eQVzz/h, for the isotope's tabulated quadrupole moment Q (Stone, IAEA, INDC(NDS)-0833, 2021). A site's number counts its element's sites in the structure's order.", "The gradient at Ni is less sure than the known error says. In our repeats of gradients over 0.3 × 10²¹ V/m² that passed our other checks, our DFT code's and VASP's sizes differed by over a quarter at 17 of 48 sites of Ni and 12 of 44 of Ir, against 4% of all others.", "The gradients are those of the magnetic state, whose order, uneven filling of the orbitals or slight distortion can give a site a gradient or an asymmetry that the structure's symmetry forbids. Where it makes a site's atoms differ, the largest is given. An NQR line leaves out the hyperfine field of that order, which would split it.", "The remaining notes are on the crystal's structure and ground state.", "r²SCAN can give a metal moments that are too large, or that the real one lacks, and can choose the wrong order."], "caution": "Some of these results are doubtful; see the notes after them.", "values": {"sites": {"Ba": {"Vzz_1e21_V_per_m2": -15.9, "asymmetry": 0.0, "Vzz_axis": "along c (along its bonds to Ni and Rh)", "isotope": "137Ba", "quadrupole_coupling_size_MHz": 90.5, "highest_NQR_line_MHz": 45.2}, "Ni": {"Vzz_1e21_V_per_m2": 2.47, "asymmetry": 0.0, "isotope": "61Ni", "quadrupole_coupling_size_MHz": 9.67, "highest_NQR_line_MHz": 4.84}, "Rh1": {"Vzz_1e21_V_per_m2": 2.34, "asymmetry": 0.0}, "Rh2": {"Vzz_1e21_V_per_m2": 3.99, "asymmetry": 0.0}}}, "structure": {"cell": {"a": 4.328, "c": 16.472}, "sites": [["Ba", "3a", 0, 0, 0], ["Ni", "3a", 0, 0, 0.1809], ["Rh", "3a", 0, 0, 0.497], ["Rh", "3a", 0, 0, 0.8175]], "relaxed_in": "r²SCAN", "starting_structure": "a calculated one from the Alexandria database"}, "ground_state": {"method": "r²SCAN", "program": "our DFT code", "energy_above_hull_meV_per_atom": 52, "magnetic_order": "antiferromagnetic", "kind_of_order_is_decided_in_this_method": false}, "notes_on_the_results": {"notes": ["At Ni, Rh1 and Rh2, a coarser mesh of k-points may change the gradient by up to a quarter, or by 0.04 × 10²¹ V/m² where it is small.", "The remaining notes are on the crystal's structure and ground state.", "The magnetic order is undecided, since the lowest states are too close to rank with confidence.", "The ground state leaves out spin–orbit coupling, which is strong on Rh, and can change or remove the moments, and with them the order and any gap."]}, "run_times": {"this_property": ["Our DFT code, r²SCAN single point with electric field gradients, 2 runs (8 atoms, spin-polarised): 47 s (1,250 k-points) and 1.7 min (2,700 k-points) on 16 vCPUs (AMD EPYC)."]}}